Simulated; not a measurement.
{"formula": "Mg6RhAu3", "space_group": "P2_1/m", "property": "plasma frequency and Fermi velocity", "method": {"name": "r²SCAN", "program": "The DFT code and BoltzTraP2 26.3.1", "known_error": "In our tests on 28 metals, its plasma frequencies missed the measured ones by 13% in the median and were mostly too high, most of all in the magnets Fe and FeSn, at 1.7 and 2.6 times the measured."}, "notes": ["BoltzTraP2 interpolated the bands from 9253 irreducible k-points. The sums over the Fermi surface are at 300 K, without spin–orbit coupling. The plasma frequency is Drude's, unscreened. All electrons are taken to have one mean free path λ, which isn't calculated. Correlations that make electrons heavier are left out."], "structure": {"cell": {"a": 7.876, "b": 4.648, "c": 10.055, "beta": 108.31}, "sites": [["Mg", "2e", 0.0297, 0.25, 0.4104], ["Mg", "2e", 0.2666, 0.25, 0.0005], ["Mg", "2e", 0.3518, 0.25, 0.3065], ["Mg", "2e", 0.4207, 0.25, 0.614], ["Mg", "2e", 0.6462, 0.25, 0.1803], ["Mg", "2e", 0.8514, 0.25, 0.8265], ["Rh", "2e", 0.5467, 0.25, 0.8924], ["Au", "2e", 0.141, 0.25, 0.7143], ["Au", "2e", 0.7353, 0.25, 0.5302], ["Au", "2e", 0.9596, 0.25, 0.1143]], "relaxed_in": "r²SCAN", "starting_structure": "a calculated one from the Alexandria database"}, "values": {"plasma_frequency_eV": 4.9, "rms_fermi_velocity_1e5_m_per_s": 7.54, "resistivity_times_mean_free_path_1e-16_ohm_m2": 16.4, "lowest_plasma_frequency_eV": 3.92, "highest_plasma_frequency_eV": 5.97, "resistivity_times_mean_free_path_along_best_axis_1e-16_ohm_m2": 11.7, "resistivity_times_mean_free_path_along_worst_axis_1e-16_ohm_m2": 23.7}, "ground_state": {"method": "r²SCAN", "program": "dft", "energy_above_hull_meV_per_atom": 37, "magnetic_order": "none"}, "notes_on_the_results": {"notes": ["The plasma frequency is 5.97 eV along b, 4.59 at 19° from c and 3.92 at 19° from the normal to the bc plane, with a root mean square of 4.90. On their own k-mesh, these sums have 0.28 states per eV and atom at the Fermi level.", "The resistivity times λ is 11.7 × 10⁻¹⁶ Ω m² along b, 18.2 at 17° from c and 23.7 at 17° from the normal to the bc plane, with a harmonic mean of 16.4."]}, "run_times": {"this_property": ["r²SCAN single point with band energies, 25 runs (20 atoms, 140 k-points): from 20 s (bands at 63 k-points) to 2.7 min (bands at 841 k-points) on 16 vCPUs, summing to 28 min.", "BoltzTraP2, band interpolation and Boltzmann transport, 4 runs (20 atoms, 11 bands): from 6 s (63 irreducible k-points) to 16 s (1,163 irreducible k-points) on 4 vCPUs (AMD EPYC), summing to 42 s.", "BoltzTraP2, band interpolation and Boltzmann transport, 2 runs (20 atoms, 11 bands): 58 s (3,304 irreducible k-points) and 5.0 min (9,253 irreducible k-points) on 32 vCPUs (AMD EPYC).", "Together these used 11 vCPU-hours."]}}